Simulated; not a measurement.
{"material": "Sb(0001) on PdCoO₂(01−12) (delafossite structure)", "family": "metal films on ceramics with which they would react", "design": {"metal": "Sb(0001)", "substrate": "PdCoO2(01-12)"}, "interface": "Sb(0001) on PdCoO₂(01−12) (delafossite structure)", "metal_structure": "α-arsenic", "model": "A clean film on a clean face, at 0 K. It is strained to a common cell with at least six of its atoms to a layer, and never to a smaller one or a multiple of that, even where the two lattices match, so it usually meets the face at many different sites. The work of adhesion is the work to part them, or twice the metal's surface energy if that is less. The contact angle follows from it by the Young–Dupré equation.", "method": "r²SCAN+rVV10 with PAW at 450 eV, in the DFT code. The learned potential PET-MAD searched for the face's reconstruction and the film's placing, and DFT relaxed the lowest that it found, with the ceramic's lower half held and the film's outer layers rigid. There is no dipole correction. Each material's crystal and surface energy, and an insulator's band edges, were calculated once beforehand, and aren't among this design's timed runs.", "check_against_measurements": {"summary": "This method failed its check. On 45 pairs that would react, changes in the work of adhesion were 1.3 J/m² from those of liquid drops, mostly read at second hand, where 0.45 was allowed and predicting none gives 0.94. Under half of the large changes had the right sign. The drops' works were divided by 0.78, for temperature. A real drop lies on the products of its reaction, while this film lies on the unreacted crystal. The angle was not scored, and the height and any barrier are unchecked.", "properties": {}}, "known_limit": "The work to part is the strained film's, while the metal's surface energy is the unstrained one. The contact angle, the cap on the work of adhesion and any interface energy therefore mix the two, and may be biased where the strain changes the film's area by over 5%, as it does in this cell. The size of that bias wasn't calculated. There is no Hubbard U, and no spin unless the metal is a magnet, so the oxide's metal ions at the cut face may be poorly described.", "work_of_adhesion_J_per_m2": 0.6, "work_to_part_J_per_m2": 0.78, "work_to_part_before_sides_relax_J_per_m2": 0.95, "work_to_part_by_PET_MAD_J_per_m2": 0.47, "contact_angle_degrees": 0, "metal_surface_energy_J_per_m2": 0.3, "ceramic_surface_energy_mean_of_both_faces_J_per_m2": 1.72, "first_layer_above_highest_ceramic_atom_angstrom": 1.97, "first_layer_to_nearest_ceramic_atom": {"Sb–O": {"least_angstrom": 2.38, "mean_angstrom": 2.76}, "Sb–Co": {"least_angstrom": 2.68, "mean_angstrom": 3.12}, "Sb–Pd": {"least_angstrom": 2.7, "mean_angstrom": 3.23}}, "in_the_top_angstrom_of_a_cell_of_the_bare_face": "2 O, 1 Co and 1 Pd", "area_angstrom2": 120.7, "film_principal_strains": [-0.0069, -0.0637], "angle_as_laid_between_film_shortest_in_plane_bond_and_face_shortest_repeat_degrees": 10.3, "k_mesh": [3, 2, 1], "crystals": ["PdCoO₂ is indexed in R-3m, with a = 2.814 Å, c = 17.721 Å, as DFT relaxed it. It started from the Materials Project's entry mp-18919, which PET-MAD relaxed first.", "Sb is indexed in R-3m, with a = 4.328 Å, c = 11.344 Å, as DFT relaxed it. It started from the Crystallography Open Database's entry 9009655, which PET-MAD relaxed first."], "structure_relaxed_by_PET_MAD": {"cell_angstrom": [[-5.627, 6.126, 0.0], [-8.441, -12.253, 0.0], [0.0, 0.0, 30.624]], "elements": ["O", "O", "O", "O", "O", "O", "O", "Co", "Co", "Co", "Co", "Co", "Co", "Co", "Pd", "Pd", "Pd", "Pd", "Pd", "Pd", "Pd", "O", "O", "O", "O", "O", "O", "O", "O", "O", "O", "O", "O", "O", "O", "Co", "Co", "Co", "Co", "Co", "Co", "Co", "Pd", "Pd", "Pd", "Pd", "Pd", "Pd", "Pd", "O", "O", "O", "O", "O", "O", "O", "O", "O", "O", "O", "O", "O", "O", "Co", "Co", "Co", "Co", "Co", "Co", "Co", "Pd", "Pd", "Pd", "Pd", "Pd", "Pd", "Pd", "O", "O", "O", "O", "O", "O", "O", "O", "O", "O", "O", "O", "O", "O", "Co", "Co", "Co", "Co", "Co", "Co", "Co", "Pd", "Pd", "Pd", "Pd", "Pd", "Pd", "Pd", "O", "O", "O", "O", "O", "O", "O", "Sb", "Sb", "Sb", "Sb", "Sb", "Sb", "Sb", "Sb", "Sb", "Sb", "Sb", "Sb", "Sb", "Sb", "Sb", "Sb", "Sb", "Sb", "Sb", "Sb", "Sb", "Sb", "Sb", "Sb", "Sb", "Sb", "Sb", "Sb", "Sb", "Sb", "Sb", "Sb", "Sb", "Sb", "Sb", "Sb", "Sb", "Sb", "Sb", "Sb", "Sb", "Sb", "Sb", "Sb", "Sb", "Sb", "Sb", "Sb"], "positions_angstrom": [[-11.255, -2.94, 5.5], [-8.441, -2.94, 5.5], [-2.814, -2.94, 5.5], [-5.628, -2.94, 5.5], [-5.628, 3.186, 5.5], [-11.255, -9.066, 5.5], [-8.441, -9.066, 5.5], [-9.848, -1.887, 6.032], [-7.035, -1.887, 6.032], [-1.407, -1.887, 6.032], [-4.221, -1.887, 6.032], [-4.221, 4.24, 6.032], [-9.848, -8.013, 6.032], [-7.035, -8.013, 6.032], [-11.256, -4.822, 6.061], [-8.442, -4.822, 6.061], [-8.442, 1.305, 6.061], [-5.628, -4.822, 6.061], [-5.628, 1.305, 6.061], [-2.814, 1.305, 6.061], [-8.442, -10.948, 6.061], [-5.628, -6.794, 6.496], [-8.441, -0.668, 6.496], [-2.814, -0.668, 6.496], [-5.628, -0.668, 6.496], [-5.628, 5.458, 6.496], [-11.255, -6.794, 6.496], [-8.441, -6.794, 6.496], [-9.848, -2.269, 7.834], [-7.034, -2.269, 7.834], [-7.034, 3.857, 7.834], [-4.221, -2.269, 7.834], [-4.221, 3.857, 7.834], [-9.848, -8.395, 7.834], [-7.034, -8.395, 7.834], [-5.628, -7.251, 8.335], [-8.441, -1.124, 8.335], [-2.814, -1.124, 8.335], [-5.628, -1.124, 8.335], [-5.628, 5.002, 8.335], [-11.255, -7.251, 8.335], [-8.441, -7.251, 8.335], [-9.848, -4.19, 8.358], [-7.035, -4.19, 8.358], [-7.035, 1.936, 8.358], [-4.221, -4.19, 8.358], [-4.221, 1.936, 8.358], [-9.848, -10.317, 8.358], [-12.662, -4.19, 8.358], [-9.848, -6.11, 8.875], [-7.034, -6.11, 8.875], [-7.034, 0.016, 8.875], [-4.221, -6.11, 8.875], [-4.221, 0.016, 8.875], [-1.407, 0.016, 8.875], [-12.662, -6.11, 8.875], [-5.62, -7.73, 10.169], [-8.437, -1.603, 10.177], [-2.812, -1.604, 10.183], [-5.626, -1.605, 10.172], [-5.628, 4.527, 10.18], [-11.259, -7.727, 10.173], [-8.44, -7.731, 10.167], [-9.842, -0.474, 10.727], [-7.038, -0.474, 10.72], [-1.41, -0.464, 10.727], [-4.218, -0.471, 10.718], [-12.666, -6.586, 10.718], [-9.853, -6.593, 10.699], [-7.027, -6.596, 10.694], [-11.25, -3.53, 10.697], [-8.433, -3.527, 10.695], [-2.811, -3.531, 10.723], [-5.618, -3.535, 10.692], [-5.628, 2.602, 10.7], [-2.816, 2.594, 10.692], [-8.438, -9.657, 10.697], [-11.255, -5.446, 11.246], [-8.44, -5.455, 11.203], [-8.442, 0.668, 11.274], [-5.617, -5.457, 11.241], [-5.629, 0.671, 11.221], [-2.813, 0.672, 11.249], [-8.446, -11.578, 11.239], [-9.84, -0.963, 12.582], [-7.024, -0.953, 12.576], [-1.413, -0.911, 12.593], [-4.225, -0.936, 12.579], [-12.678, -7.037, 12.566], [-9.837, -7.081, 12.519], [-7.029, -7.077, 12.511], [-11.247, -5.938, 13.085], [-8.415, -5.911, 13.006], [-8.435, 0.206, 13.12], [-5.637, -5.925, 13.078], [-5.639, 0.264, 13.021], [-2.833, 0.259, 13.096], [-8.446, -11.979, 13.087], [-9.832, -2.918, 13.067], [-7.026, -2.922, 13.072], [-7.034, 3.236, 13.046], [-4.222, -2.916, 13.053], [-4.227, 3.27, 13.064], [-9.832, -9.032, 13.021], [-7.002, -9.001, 13.051], [-9.817, -4.872, 13.608], [-7.057, -4.84, 13.594], [-7.012, 1.318, 13.61], [-4.242, -4.842, 13.639], [-4.271, 1.365, 13.586], [-1.419, 1.346, 13.634], [-12.617, -4.772, 13.641], [-6.62, 3.482, 15.713], [-9.235, 6.444, 15.798], [-10.854, 2.822, 15.575], [-12.029, -1.142, 15.555], [-13.662, -5.181, 15.752], [-13.732, 5.768, 15.777], [-15.032, 2.1, 15.719], [-16.565, -1.838, 15.276], [-8.555, 2.023, 17.235], [-11.323, 5.082, 17.294], [-12.66, 1.178, 17.214], [-14.189, -2.601, 16.902], [-7.058, 5.704, 17.532], [-9.931, -1.778, 17.458], [-16.878, 0.423, 17.238], [-9.787, 8.913, 17.127], [-4.802, 5.16, 19.832], [-7.615, 8.223, 19.832], [-9.022, 4.394, 19.832], [-10.429, 0.565, 19.832], [-11.836, -3.264, 19.832], [-11.836, 7.457, 19.832], [-13.243, 3.628, 19.832], [-14.65, -0.201, 19.832], [-6.678, 3.628, 21.342], [-9.491, 6.691, 21.342], [-10.898, 2.862, 21.342], [-12.305, -0.967, 21.342], [-13.712, -4.796, 21.342], [-13.712, 5.925, 21.342], [-15.119, 2.096, 21.342], [-16.525, -1.733, 21.342], [-8.553, 2.096, 23.613], [-11.367, 5.16, 23.613], [-12.774, 1.331, 23.613], [-14.181, -2.498, 23.613], [-7.146, 5.925, 23.613], [-9.96, -1.732, 23.613], [-16.994, 0.565, 23.613], [-9.96, 8.988, 23.613], [-4.802, 5.16, 25.124], [-7.615, 8.223, 25.124], [-9.022, 4.394, 25.124], [-10.429, 0.565, 25.124], [-11.836, -3.264, 25.124], [-11.836, 7.457, 25.124], [-13.243, 3.628, 25.124], [-14.65, -0.201, 25.124]]}, "structure_relaxed_by_DFT": {"cell_angstrom": [[-5.627, 6.126, 0.0], [-8.441, -12.253, 0.0], [0.0, 0.0, 30.624]], "elements": ["O", "O", "O", "O", "O", "O", "O", "Co", "Co", "Co", "Co", "Co", "Co", "Co", "Pd", "Pd", "Pd", "Pd", "Pd", "Pd", "Pd", "O", "O", "O", "O", "O", "O", "O", "O", "O", "O", "O", "O", "O", "O", "Co", "Co", "Co", "Co", "Co", "Co", "Co", "Pd", "Pd", "Pd", "Pd", "Pd", "Pd", "Pd", "O", "O", "O", "O", "O", "O", "O", "O", "O", "O", "O", "O", "O", "O", "Co", "Co", "Co", "Co", "Co", "Co", "Co", "Pd", "Pd", "Pd", "Pd", "Pd", "Pd", "Pd", "O", "O", "O", "O", "O", "O", "O", "O", "O", "O", "O", "O", "O", "O", "Co", "Co", "Co", "Co", "Co", "Co", "Co", "Pd", "Pd", "Pd", "Pd", "Pd", "Pd", "Pd", "O", "O", "O", "O", "O", "O", "O", "Sb", "Sb", "Sb", "Sb", "Sb", "Sb", "Sb", "Sb", "Sb", "Sb", "Sb", "Sb", "Sb", "Sb", "Sb", "Sb", "Sb", "Sb", "Sb", "Sb", "Sb", "Sb", "Sb", "Sb", "Sb", "Sb", "Sb", "Sb", "Sb", "Sb", "Sb", "Sb", "Sb", "Sb", "Sb", "Sb", "Sb", "Sb", "Sb", "Sb", "Sb", "Sb", "Sb", "Sb", "Sb", "Sb", "Sb", "Sb"], "positions_angstrom": [[-11.255, -2.94, 5.5], [-8.441, -2.94, 5.5], [-2.814, -2.94, 5.5], [-5.628, -2.94, 5.5], [-5.628, 3.186, 5.5], [-11.255, -9.066, 5.5], [-8.441, -9.066, 5.5], [-9.848, -1.887, 6.032], [-7.035, -1.887, 6.032], [-1.407, -1.887, 6.032], [-4.221, -1.887, 6.032], [-4.221, 4.24, 6.032], [-9.848, -8.013, 6.032], [-7.035, -8.013, 6.032], [-11.256, -4.822, 6.061], [-8.442, -4.822, 6.061], [-8.442, 1.305, 6.061], [-5.628, -4.822, 6.061], [-5.628, 1.305, 6.061], [-2.814, 1.305, 6.061], [-8.442, -10.948, 6.061], [-5.628, -6.794, 6.496], [-8.441, -0.668, 6.496], [-2.814, -0.668, 6.496], [-5.628, -0.668, 6.496], [-5.628, 5.458, 6.496], [-11.255, -6.794, 6.496], [-8.441, -6.794, 6.496], [-9.848, -2.269, 7.834], [-7.034, -2.269, 7.834], [-7.034, 3.857, 7.834], [-4.221, -2.269, 7.834], [-4.221, 3.857, 7.834], [-9.848, -8.395, 7.834], [-7.034, -8.395, 7.834], [-5.628, -7.251, 8.335], [-8.441, -1.124, 8.335], [-2.814, -1.124, 8.335], [-5.628, -1.124, 8.335], [-5.628, 5.002, 8.335], [-11.255, -7.251, 8.335], [-8.441, -7.251, 8.335], [-9.848, -4.19, 8.358], [-7.035, -4.19, 8.358], [-7.035, 1.936, 8.358], [-4.221, -4.19, 8.358], [-4.221, 1.936, 8.358], [-9.848, -10.317, 8.358], [-12.662, -4.19, 8.358], [-9.848, -6.11, 8.875], [-7.034, -6.11, 8.875], [-7.034, 0.016, 8.875], [-4.221, -6.11, 8.875], [-4.221, 0.016, 8.875], [-1.407, 0.016, 8.875], [-12.662, -6.11, 8.875], [-5.619, -7.74, 10.168], [-8.442, -1.613, 10.176], [-2.814, -1.61, 10.183], [-5.629, -1.615, 10.171], [-5.636, 4.521, 10.18], [-11.264, -7.739, 10.169], [-8.438, -7.743, 10.159], [-9.842, -0.478, 10.722], [-7.042, -0.48, 10.713], [-1.414, -0.463, 10.728], [-4.22, -0.475, 10.713], [-12.672, -6.591, 10.712], [-9.852, -6.604, 10.684], [-7.025, -6.603, 10.685], [-11.252, -3.539, 10.691], [-8.439, -3.536, 10.693], [-2.814, -3.539, 10.716], [-5.622, -3.544, 10.689], [-5.637, 2.594, 10.697], [-2.823, 2.582, 10.684], [-8.439, -9.67, 10.692], [-11.255, -5.458, 11.224], [-8.438, -5.466, 11.186], [-8.445, 0.664, 11.266], [-5.618, -5.462, 11.235], [-5.636, 0.662, 11.208], [-2.82, 0.672, 11.245], [-8.449, -11.58, 11.241], [-9.844, -0.983, 12.563], [-7.035, -0.97, 12.55], [-1.421, -0.921, 12.582], [-4.234, -0.949, 12.55], [-12.688, -7.058, 12.539], [-9.832, -7.104, 12.478], [-7.032, -7.092, 12.485], [-11.244, -5.958, 13.046], [-8.421, -5.924, 12.975], [-8.441, 0.181, 13.118], [-5.641, -5.945, 13.062], [-5.654, 0.253, 12.999], [-2.846, 0.234, 13.109], [-8.449, -12.011, 13.108], [-9.84, -2.945, 13.028], [-7.033, -2.94, 13.034], [-7.049, 3.228, 13.033], [-4.232, -2.928, 13.02], [-4.237, 3.252, 13.011], [-9.839, -9.054, 12.978], [-7.004, -9.018, 13.01], [-9.826, -4.899, 13.544], [-7.062, -4.856, 13.556], [-7.021, 1.305, 13.582], [-4.247, -4.86, 13.618], [-4.298, 1.358, 13.547], [-1.431, 1.338, 13.623], [-12.592, -4.785, 13.596], [-6.592, 3.53, 15.673], [-9.168, 6.402, 15.699], [-10.877, 2.827, 15.535], [-12.013, -1.099, 15.537], [-13.642, -5.243, 15.68], [-13.757, 5.794, 15.731], [-15.004, 2.176, 15.68], [-16.533, -1.805, 15.2], [-8.549, 2.064, 17.171], [-11.33, 5.128, 17.174], [-12.689, 1.21, 17.201], [-14.157, -2.643, 16.762], [-7.042, 5.727, 17.52], [-9.932, -1.773, 17.447], [-16.834, 0.461, 17.162], [-9.74, 8.886, 16.992], [-4.803, 5.165, 19.786], [-7.617, 8.229, 19.786], [-9.024, 4.4, 19.786], [-10.43, 0.571, 19.786], [-11.837, -3.258, 19.786], [-11.837, 7.463, 19.786], [-13.244, 3.634, 19.786], [-14.651, -0.195, 19.786], [-6.679, 3.634, 21.297], [-9.493, 6.697, 21.297], [-10.899, 2.868, 21.297], [-12.306, -0.961, 21.297], [-13.713, -4.79, 21.297], [-13.713, 5.931, 21.297], [-15.12, 2.102, 21.297], [-16.527, -1.727, 21.297], [-8.555, 2.102, 23.568], [-11.368, 5.166, 23.568], [-12.775, 1.336, 23.568], [-14.182, -2.492, 23.568], [-7.148, 5.931, 23.568], [-9.962, -1.727, 23.568], [-16.996, 0.571, 23.568], [-9.962, 8.994, 23.568], [-4.803, 5.165, 25.078], [-7.617, 8.229, 25.078], [-9.024, 4.4, 25.078], [-10.43, 0.571, 25.078], [-11.837, -3.258, 25.078], [-11.837, 7.463, 25.078], [-13.244, 3.634, 25.078], [-14.651, -0.195, 25.078]]}, "work_of_adhesion_is_capped": "The calculated work to part is larger than the metal's own work of cohesion, so the work of adhesion is the latter. The work to part is the interface's, and a margin of under about 0.1 J/m² doesn't settle which would break first.", "notes_on_the_results": {"warnings": ["By PET-MAD's energies of known phases, these two would react, by 0.18 eV an atom. This is their contact before any new phase has grown."]}, "run_times": ["search of a film's placings with PET-MAD (160 atoms): 94 s on 16 vCPUs (AMD EPYC).", "r²SCAN+rVV10 relaxation of a slab, 5 runs (48 to 160 atoms): 36 to 394 s each on 16 vCPUs (AMD EPYC)."]}